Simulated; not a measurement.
{"formula": "Pd4Pt", "space_group": "R-3m", "property": "magnetic ordering temperature, exchange couplings and magnons", "method": {"name": "r²SCAN linear response, with a classical Monte Carlo", "program": "The DFT code and UppASD 6.0.2"}, "notes": ["The spins are turned slightly, with all the electrons free to relax, and the energy is mapped on E = −Σ J e·e over pairs of unit vectors, so a positive J favours parallel spins.", "The Curie–Weiss temperature is much rougher than an ordering temperature, and can have the wrong sign where couplings compete.", "A coupling's neighbours are the number of such pairs that an atom of its first site has, on average.", "An element's sites are numbered as they come in the structure.", "The values leave out spin–orbit coupling."], "caution": "Some of these results are doubtful; see the notes after them.", "values": {"curie_temperature_K": 393, "mean_field_temperature_K": 484, "curie_weiss_temperature_K": 480, "model_keeps_the_order": true, "magnon_bandwidth_meV": 829, "mean_spins_with_what_they_induce_μB": {"Pd1": 0.42, "Pd2": 0.43, "Pt": 0.37}, "chief_couplings": [{"pair": "Pd1–Pd2", "distance_Å": 2.76, "neighbours": 3, "J_meV": 10.2}, {"pair": "Pd1–Pd2", "distance_Å": 3.91, "neighbours": 3, "J_meV": 1.3}, {"pair": "Pd2–Pd2", "distance_Å": 2.76, "neighbours": 6, "J_meV": 9.3}, {"pair": "Pd2–Pd2", "distance_Å": 5.53, "neighbours": 6, "J_meV": 2.9}, {"pair": "Pd2–Pd2", "distance_Å": 5.58, "neighbours": 3, "J_meV": 3.6}, {"pair": "Pt–Pt", "distance_Å": 2.76, "neighbours": 6, "J_meV": 7.0}, {"pair": "Pd1–Pd1", "distance_Å": 2.77, "neighbours": 9, "J_meV": 9.2}, {"pair": "Pd2–Pt", "distance_Å": 2.79, "neighbours": 3, "J_meV": 8.4}]}, "structure": {"cell": {"a": 2.764, "c": 34.023}, "sites": [["Pd", "6c", 0, 0, 0.1999], ["Pd", "6c", 0, 0, 0.4005], ["Pt", "3a", 0, 0, 0]], "relaxed_in": "r²SCAN", "starting_structure": "a calculated one from the Alexandria database"}, "ground_state": {"method": "r²SCAN", "program": "dft", "energy_above_hull_meV_per_atom": 7, "magnetic_order": "ferromagnetic"}, "notes_on_the_results": {"notes": ["In this calculation it is a metal.", "All of one atom's couplings add up to: Pd1 +130, Pd2 +127, Pt +102 meV. The model fades them out between 12 and 24 Å, and each sum is of the faded ones, though the chief couplings are given whole.", "In the model this order is stable against every small turn, so no spiral, canting or other order lies lower.", "Moments this small change their size as they turn, which the model leaves out, so the temperatures may be wrong by a factor of two or more.", "The magnons are from linear spin-wave theory without anisotropy, and the stiffness D of ħω = Dq² is 872 meV Å². That is an exchange stiffness A of 9.6 pJ/m. But the long waves depend too much on distant couplings for that to be given as a value. The higher magnons would be broadened by the electrons' spin flips. The model holds these small moments at a fixed size, so its magnons may be far off.", "The response is on a k-mesh of 1,568 points, with a smearing of 0.1 eV.", "A metal's distant couplings converge slowly. In our test on 142 metals of up to 16 atoms, by the force theorem, a k-mesh 1.5 times as fine, with the couplings faded out by 36 Å, changed the mean-field temperature by a median 1%. It changed those stiffnesses and magnon speeds that we would give as values by a median 3%, and one in ten by over 14%, and it reversed the order's stability against small turns in 9 of the metals.", "The remaining notes are on the crystal's structure and ground state.", "DFT often gives a metal weak moments that the real one lacks, so this one's may not be real."]}, "run_times": {"this_property": ["r²SCAN single point (5 atoms, 200 k-points, spin-polarised, light settings): 8 s on 4 vCPUs (AMD EPYC).", "r²SCAN single point with exchange couplings (5 atoms, 1,568 k-points, spin-polarised): 10 min on 8 vCPUs (Intel Xeon).", "UppASD, classical Heisenberg Monte Carlo temperature scan with the model's ground state and spin waves (5 spins and 9,705 couplings per cell, supercells of some thousands of spins): 19 min on 4 vCPUs (Intel Xeon).", "Together these used 2.6 vCPU-hours."]}}